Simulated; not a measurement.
{"formula": "Ni3VTe2Se2", "space_group": "Cmm2", "property": "electric field gradients and quadrupole couplings", "method": {"name": "r²SCAN", "program": "our DFT code", "known_error": "In our tests on 74 crystals, none a known magnet or with a U, 83 quadrupole couplings lay typically 10% from the measured ones, but small ones can be far off, and in four salts with nearly degenerate d orbitals Fe's Mössbauer splittings were mostly 1.6 to 3 times too large."}, "notes": ["The gradients are for atoms at rest. Vzz is the tensor's principal value of largest size. A coupling is the size of eQVzz/h, for the isotope's tabulated quadrupole moment Q (Stone, IAEA, INDC(NDS)-0833, 2021). A site's number counts its element's sites in the structure's order.", "Spin–orbit coupling is left out, which can move the gradients at and beside Te. In our tests it moved some heavy elements' by next to nothing, and Bi's in Bi₂Se₃ by over half.", "The gradients are those of the magnetic state, whose order, uneven filling of the orbitals or slight distortion can give a site a gradient or an asymmetry that the structure's symmetry forbids. Where it makes a site's atoms differ, the largest is given. An NQR line leaves out the hyperfine field of that order, which would split it.", "The remaining notes are on the crystal's structure and ground state.", "Without a U, r²SCAN can turn an insulating sulfide or selenide with moments into a metal, as r²SCAN did GaV₄S₈ in our tests, though most such metals had no gap in HSE06 either.", "r²SCAN can give a metal moments that are too large, or that the real one lacks, and can choose the wrong order."], "caution": "Some of these results are doubtful; see the notes after them.", "values": {"sites": {"Ni1": {"Vzz_1e21_V_per_m2": -1.37, "asymmetry": 0.57, "isotope": "61Ni", "quadrupole_coupling_size_MHz": 5.39, "highest_NQR_line_MHz": 2.83}, "Ni2": {"Vzz_1e21_V_per_m2": 1.4, "asymmetry": 0.06, "isotope": "61Ni", "quadrupole_coupling_size_MHz": 5.48, "highest_NQR_line_MHz": 2.74}, "V": {"Vzz_1e21_V_per_m2": 0.46, "asymmetry": 0.45, "Vzz_axis": "along b", "isotope": "51V", "quadrupole_coupling_size_MHz": 0.583, "highest_NQR_line_MHz": 0.122}, "Te": {"Vzz_1e21_V_per_m2": -15.2, "asymmetry": 0.18}, "Se": {"Vzz_1e21_V_per_m2": -10.9, "asymmetry": 0.0}}}, "structure": {"cell": {"a": 7.87, "b": 7.894, "c": 5.569}, "sites": [["Ni", "2a", 0, 0, 0], ["Ni", "4c", 0.25, 0.25, 0.4735], ["V", "2a", 0, 0, 0.4885], ["Te", "4e", 0, 0.2641, 0.7519], ["Se", "4d", 0.2425, 0, 0.2449]], "relaxed_in": "r²SCAN", "starting_structure": "a calculated one from the Open Quantum Materials Database"}, "ground_state": {"method": "r²SCAN", "program": "our DFT code", "energy_above_hull_meV_per_atom": 74, "magnetic_order": "ferromagnetic"}, "notes_on_the_results": {"notes": ["By Löwdin's projections, V's d orbitals hold 4.04 electrons, and dxy + dx²−y² − (dxz + dyz)/2 − dz² is −0.03, with z along the axis of Vzz. These counts move charge from anions to cations, so they compare only between sites with like neighbours, and to about 0.03 electron. A positive imbalance makes Vzz more positive, but uneven p orbitals, which aren't counted, often outweigh it.", "The gradient at Ni1 and Ni2 is less sure than the known error says. In our repeats of gradients over 0.3 × 10²¹ V/m² that passed our other checks, our DFT code's and VASP's sizes differed by over a quarter at 17 of 48 sites of Ni and 12 of 44 of Ir, against 4% of all others.", "At Ni1, Ni2, Te and Se, a coarser mesh of k-points may change the gradient by up to a quarter, or by 0.04 × 10²¹ V/m² where it is small."]}, "run_times": {"this_property": ["Our DFT code, r²SCAN single point with electric field gradients, 2 runs (8 atoms, spin-polarised): 1.7 min (1,024 k-points) and 3.8 min (2,304 k-points) on 16 vCPUs (AMD EPYC).", "Our DFT code, r²SCAN single point (8 atoms, 600 k-points, spin-polarised): 74 s on 16 vCPUs (AMD EPYC).", "Together these used 1.8 vCPU-hours."]}}